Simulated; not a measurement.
{"formula": "ScFe4Al8", "space_group": "I4/mmm", "property": "core-level binding energy in X-ray photoemission", "of": {"line": "Fe 2p3/2"}, "method": {"name": "HSE06 without the valence electrons' spin–orbit coupling, with a core electron lifted to the Fermi level on one atom in a supercell of 39 atoms, and the valence electrons relaxed (ΔSCF)", "program": "dft", "known_error": "In our tests without moments, this calculation in HSE06 put 15 measured lines of elements past Ti too low by 0.4 to 2.8 eV, so only differences between one element's crystals should be set against measurements."}, "notes": ["Whether the hole leaves its atom in the same spin state wasn't checked.", "The energies are the calculation's own, with no measured line to set their scale. In the supercell, the DFT code's search for a lower state of the electrons was off. Satellites, vibrations and surfaces are left out.", "The remaining notes are on the crystal's structure and ground state.", "r²SCAN can give a metal moments that are too large, or that the real one lacks, and can choose the wrong order."], "caution": "Some of these results are doubtful; see the notes after them.", "values": {"binding_energy_from_the_fermi_level_eV": null, "counted_from": "the Fermi level"}, "structure": {"cell": {"a": 8.609, "c": 4.97}, "sites": [["Sc", "2a", 0, 0, 0], ["Fe", "8f", 0.25, 0.25, 0.25], ["Al", "8i", 0.3375, 0, 0], ["Al", "8j", 0.2815, 0.5, 0]], "relaxed_in": "r²SCAN", "starting_structure": "a calculated one from the Materials Project"}, "ground_state": {"method": "r²SCAN", "program": "dft", "energy_above_hull_meV_per_atom": 0, "magnetic_order": "ferromagnetic"}, "notes_on_the_results": {"notes": ["Without any hole, the electrons ended with other moments in HSE06, and so not in the crystal's own state. These numbers are that other state's, and aren't counted as this crystal's values.", "These are the figures that aren't counted. Fe 705.35 eV. The same calculation in plain r²SCAN gives 709.56 eV. Part of that difference is the core's own, and alike in all of the element's crystals.", "The spins were started in the crystal's ferromagnetic order. The calculated moment on Fe, if it is real, would split the line into a multiplet. The hole's spin is lined up with it in the cheaper way, and only that one energy is given."]}, "run_times": {"this_property": ["HSE06 single point (13 atoms, 256 k-points, spin-polarised): 6.8 min on 16 vCPUs (AMD EPYC).", "HSE06 ΔSCF core-level binding energy from a ground state and a core-hole run (39 atoms, 75 k-points, spin-polarised): 58 min on 32 vCPUs (AMD EPYC).", "r²SCAN single point (13 atoms, 225 k-points, spin-polarised): 28 s on 16 vCPUs (AMD EPYC).", "r²SCAN ΔSCF core-level binding energy from a ground state and a core-hole run (39 atoms, 75 k-points, spin-polarised): 2.2 min on 16 vCPUs (AMD EPYC).", "Together these used 34 vCPU-hours."]}}